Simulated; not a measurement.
{"formula": "Mg3Au", "space_group": "P6_3/mmc", "property": "phonon spectrum", "method": {"name": "harmonic phonons by finite displacements in r²SCAN", "program": "Our DFT code for the forces and phonopy 4.13 for the interpolation, with our own scripts for the force constants and sums", "known_error": "In our tests of r²SCAN, 11 of 136 crystals with a measured structure had an imaginary mode, and in 7 crystals whose lowest mode was at 20i to 73i cm⁻¹, VASP's lay within 9 cm⁻¹ of it."}, "notes": ["The force constants are from frozen waves at 8 distinct wavevectors, on a superlattice that is at least 16 Å across.", "The electrons are smeared by 0.15 eV, which weakens any anomaly that comes from the Fermi surface.", "The zone's boundary is listed only where a wave doubles the cell.", "In a metal an imaginary mode can depend on the functional: in our test on a compound without moments, one of about 70i cm⁻¹ in r²SCAN was a real 75 in PBEsol.", "The k-points can move a metal's low modes far: in our tests a denser mesh raised one by half in one metal, and made a large imaginary one real in another.", "The dispersion's lines are in the reciprocal axes of the conventional cell, and run from Γ up to the wave that doubles the primitive cell. A point with * is interpolated, which is least sure for the lowest branches, and can make a real mode imaginary.", "A negative frequency is an imaginary one.", "The values leave out spin–orbit coupling.", "The remaining notes are on the crystal's structure and ground state.", "A real form can lie above another if it is made at high pressure or temperature. DFT can also misrank two forms, as r²SCAN puts rutile above anatase, and hcp Co above bcc."], "caution": "Some of these results are doubtful; see the notes after them.", "structure": {"cell": {"a": 4.675, "c": 8.461}, "sites": [["Mg", "2b", 0, 0, 0.25], ["Mg", "4f", "1/3", "2/3", 0.5771], ["Au", "2c", "1/3", "2/3", 0.25]], "relaxed_in": "r²SCAN", "starting_structure": "a calculated one from the Materials Project"}, "values": {"has_imaginary_modes": true, "most_imaginary_frequency_cm-1": -78, "most_imaginary_at": "K", "highest_frequency_cm-1": 325, "optical_frequencies_at_gamma_cm-1": [54, 55, 55, 107, 124, 126, 126, 136, 136, 200, 213, 213, 231, 235, 235, 275, 283, 283, 296, 296, 296], "frequencies_at_zone_boundary_cm-1": {"M": [-12, -10, 44, 59, 74, 82, 86, 87, 111, 124, 149, 177, 184, 205, 215, 234, 245, 247, 248, 271, 287, 302, 312, 317], "L": [40, 40, 53, 53, 76, 76, 87, 87, 118, 118, 150, 150, 205, 205, 224, 224, 235, 235, 263, 263, 295, 295, 313, 313], "A": [41, 41, 41, 41, 73, 73, 107, 107, 129, 129, 129, 129, 211, 211, 223, 223, 223, 223, 284, 284, 290, 290, 290, 290]}, "dispersion_cm-1": {"(ζ, 0, 0)": {"ζ = 0": [0, 0, 0, 54, 55, 55, 107, 124, 126, 126, 136, 136, 200, 213, 213, 231, 235, 235, 275, 283, 283, 296, 296, 296], "ζ = 1/8*": [22, 23, 42, 43, 55, 60, 95, 120, 123, 128, 134, 153, 190, 209, 213, 231, 236, 243, 273, 283, 283, 294, 297, 303], "ζ = 1/4*": [-26, 38, 47, 55, 70, 72, 85, 105, 117, 130, 137, 168, 183, 205, 214, 232, 235, 250, 261, 282, 284, 299, 300, 311], "ζ = 3/8*": [-40, 44, 52, 57, 75, 82, 83, 87, 112, 126, 147, 173, 185, 204, 214, 234, 238, 251, 252, 274, 286, 301, 309, 316], "ζ = 1/2": [-12, -10, 44, 59, 74, 82, 86, 87, 111, 124, 149, 177, 184, 205, 215, 234, 245, 247, 248, 271, 287, 302, 312, 317]}, "(ζ, ζ, 0)": {"ζ = 0": [0, 0, 0, 54, 55, 55, 107, 124, 126, 126, 136, 136, 200, 213, 213, 231, 235, 235, 275, 283, 283, 296, 296, 296], "ζ = 1/6": [15, 44, 51, 57, 70, 71, 74, 87, 118, 137, 154, 166, 175, 198, 220, 233, 239, 250, 262, 267, 290, 299, 308, 312], "ζ = 1/4*": [-56, 43, 56, 63, 66, 81, 83, 83, 123, 140, 158, 161, 179, 179, 237, 240, 244, 247, 255, 256, 292, 300, 318, 322], "ζ = 1/3": [-78, 62, 62, 69, 69, 78, 84, 85, 133, 152, 152, 155, 155, 187, 241, 241, 247, 251, 251, 254, 295, 295, 324, 324], "ζ = 1/2": [-12, -10, 44, 59, 74, 82, 86, 87, 111, 124, 149, 177, 184, 205, 215, 234, 245, 247, 248, 271, 287, 302, 312, 317]}, "(0, 0, ζ)": {"ζ = 0": [0, 0, 0, 54, 55, 55, 107, 124, 126, 126, 136, 136, 200, 213, 213, 231, 235, 235, 275, 283, 283, 296, 296, 296], "ζ = 1/8*": [12, 12, 24, 54, 54, 57, 107, 122, 126, 126, 136, 136, 200, 213, 213, 230, 234, 234, 275, 283, 283, 295, 296, 296], "ζ = 1/4*": [23, 23, 46, 52, 52, 66, 105, 119, 127, 127, 134, 134, 202, 216, 216, 225, 231, 231, 277, 285, 285, 292, 295, 295], "ζ = 3/8*": [33, 33, 47, 47, 63, 73, 104, 113, 128, 128, 131, 131, 205, 218, 219, 219, 228, 228, 280, 287, 287, 289, 293, 293], "ζ = 1/2": [41, 41, 41, 41, 73, 73, 107, 107, 129, 129, 129, 129, 211, 211, 223, 223, 223, 223, 284, 284, 290, 290, 290, 290]}}, "density_of_states": {"bin_width_cm-1": 20, "percent_of_modes": [1, 3, 9, 11, 7, 2, 7, 6, 4, 5, 3, 11, 7, 5, 9, 8, 0], "percent_imaginary": 2.3}, "mean_frequency_cm-1": null, "zero_point_energy_meV_per_atom": null, "vibrational_entropy_J_per_K_mol_atoms": null, "isochoric_heat_capacity_J_per_K_mol_atoms": null}, "ground_state": {"method": "r²SCAN", "program": "our DFT code", "energy_above_hull_meV_per_atom": 19, "magnetic_order": "none"}, "notes_on_the_results": {"notes": ["The imaginary modes weren't calculated again with more k-points, although too few can make one where the bands are steep.", "There are imaginary modes at 3 of the 8 wavevectors that were calculated. The lowest calculated mode is 78i cm⁻¹ at K. It has 100% of its kinetic energy on Mg. Mg moves furthest. So the crystal, as calculated, would distort at 0 K, unless zero-point motion prevents it. Heat can make such a structure stable, which harmonic phonons can't show.", "The sums over the modes don't count as values, since they need every mode to be real. With every imaginary mode, which is 2.3% of all, taken as a real one of the same size, the sums over the zone give a mean frequency of 172 cm⁻¹, a zero-point energy of 32.0 meV per atom, and at 298 K an entropy of 35.6 and a heat capacity of 23.2 J/(K·mol of atoms).", "The remaining notes are on the crystal's structure and ground state.", "The crystal lies 19 meV per atom above another structure of this formula, a measured one (COD 1510235) in space group P-3c1."]}, "run_times": {"this_property": ["Our DFT code, r²SCAN single point (8 atoms, 648 k-points): 19 s on 4 vCPUs (Intel Xeon).", "Our DFT code, r²SCAN single point, 30 runs: from 24 s (8 atoms, 648 k-points) to 4.5 min (48 atoms, 108 k-points) on 16 vCPUs, summing to 52 min.", "phonopy, phonon spectrum and thermal properties from given force constants (8 atoms): 1 s on 4 vCPUs (AMD EPYC).", "phonopy, phonon density of states from given force constants (8 atoms): 1 s on 4 vCPUs (AMD EPYC).", "phonopy, phonon dispersion from given force constants (8 atoms): 1 s on 4 vCPUs (AMD EPYC).", "Together these used 14 vCPU-hours."]}}